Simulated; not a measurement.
{"formula": "Al(OH)2Cl·2H2O", "space_group": "C2/c", "property": "spin–orbit splittings at the band edges", "method": {"name": "r²SCAN with spin–orbit coupling", "program": "dft", "known_error": "In our tests on 11 semiconductors with no atom heavier than tellurium, r²SCAN's split-off energies were typically 5% under the measured ones (in Carrier and Wei, arXiv:cond-mat/0403409), while its gaps are usually too narrow, and its spin splittings have had only one test against measurement (Sakano et al., arXiv:1205.3005)."}, "notes": ["The bands, and so the gap, were made self-consistent with spin–orbit coupling, with no atom moved.", "The crystal has an inversion, which with time reversal keeps every level twofold, so no band's spins are split.", "Coordinates of k are in the reciprocal axes of the conventional cell.", "The remaining notes are on the crystal's structure and ground state.", "The gap in r²SCAN+rVV10 is typically 20 to 30% too narrow, by our tests."], "values": {"r²SCAN_gap_without_the_coupling_eV": 5.92, "r²SCAN_gap_with_the_coupling_eV": 5.92, "valence_top_at": "near k = (0.75, 0, −0.4)", "conduction_bottom_at": "Γ", "valence_spin_splitting_meV": 0, "valence_spin_splitting_coefficient_α_eV_Å": 0, "conduction_spin_splitting_meV": 0, "conduction_spin_splitting_coefficient_α_eV_Å": 0}, "structure": {"cell": {"a": 8.731, "b": 13.145, "c": 5.123, "beta": 124.44}, "sites": [["Al", "4e", 0, 0.0506, 0.25], ["O", "8f", 0.1399, 0.0399, 0.6851], ["O", "8f", 0.1503, 0.1643, 0.2704], ["H", "8f", 0.0905, 0.2166, 0.1055], ["H", "8f", 0.232, 0.3498, 0.704], ["H", "8f", 0.2492, 0.0769, 0.8428], ["Cl", "4e", 0, 0.6647, 0.25]], "relaxed_in": "r²SCAN+rVV10", "starting_structure": "a calculated one from the Alexandria database"}, "ground_state": {"method": "r²SCAN+rVV10", "program": "dft", "energy_above_hull_meV_per_atom": 8, "magnetic_order": "none"}, "notes_on_the_results": {"notes": ["Without the coupling, neither edge is a threefold level that lies clear of the other bands, so no split-off energy is given."]}, "run_times": {"this_property": ["r²SCAN single point (24 atoms, 45 k-points): 12 s on 4 vCPUs (Intel Xeon).", "r²SCAN single point (24 atoms, 160 k-points): 12 s on 16 vCPUs (Intel Xeon).", "r²SCAN single point with band energies (24 atoms, 45 k-points, bands at 97 k-points): 8 s on 16 vCPUs (Intel Xeon).", "r²SCAN single point with band energies (24 atoms, 45 k-points, bands at 12 k-points): 27 s on 4 vCPUs (Intel Xeon).", "r²SCAN+SOC single point with band energies (24 atoms, 45 k-points, with a search for the band edges over many further k-points): 11 s on 16 vCPUs (Intel Xeon).", "Together these used 11 vCPU-minutes."]}}